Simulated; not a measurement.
{"material": "amorphous Ta₀.₉Ca₀.₁O₂.₃₅ on SiGe₃", "family": "amorphous insulators on silicon, germanium and other cubic channels", "design": {"channel": "SiGe3", "host": "Ta", "guest": "Ca", "share": 0.1, "nitrogen": 0}, "what": "one cell of amorphous Ta₀.₉Ca₀.₁O₂.₃₅", "formula": "Ca3Ta26O68", "method": "Quenched from the melt with the learned potential PET-MAD, which also gave the vibrations, and relaxed with its cell in r²SCAN (our DFT code). The gap with vibrations is from one snapshot, so its difference from the gap at rest is noisy. A gap is at Γ. It passes over one filled level for every 20 anions, and up to as many empty ones that are spread over fewer than ten atoms. The optical permittivity is from r²SCAN in VASP.", "check_against_measurements": {"summary": "This method failed its check, against internal photoemission from one group on 12 channels and photoemission from seven groups on silicon. Between channels, a change in the insulator's conduction edge over the channel's valence edge was 0.68 eV off (root mean square), where 0.5 was allowed and predicting no change gives 0.70. A change of insulator was 0.69 eV off for electrons, against 0.64, and 0.87 for holes, against 0.92. Without silica, both were about twice as far off as predicting no change. Against internal photoemission, the conduction edges of insulators other than silica lay 0.5 eV too low on silicon, on average, and 0.5 eV too high on germanium. Barriers for holes were 0.7 eV too high on average, and Al₂O₃'s and HfO₂'s on silicon 0.9 to 2.3 eV too high. Nine of the alloy channels weren't compared, SiGe among them. The channel's gap, which the barrier for electrons subtracts, is unchecked, as are the density, the permittivity and the bonds.", "properties": {}}, "caveats": ["By our own rule, a cell is partly crystallised if its cations' strongest Bragg peak is over half a perfect crystal's. Glassy ones have 0.15 to 0.4 of it, and some lie between.", "The hybrid's gaps of these glasses can miss those of real films by about 2 eV either way. Silica's is 9.9 eV against a measured 8.9 (Afanas'ev and Stesmans, 2000)."], "quench_ps": 14.4, "partly_crystallised": false, "density_g_cm3": 7.032, "optical_permittivity_zz": 3.98, "gap_ev": {"r2scan": 3.984, "hse06": 5.057, "dielectric_dependent_pbe0": 5.836, "dielectric_dependent_pbe0_with_vibrations": 5.63}, "cations": {"Ca": {"anions_around": 6.333, "median_bond_angstrom": 2.398}, "Ta": {"anions_around": 5.692, "median_bond_angstrom": 1.967}}, "largest_force_left_ev_angstrom": 1.061, "structure_from_learned_potential": {"lattice_angstrom": [[11.431, 0.0, 0.0], [0.0, 11.431, 0.0], [0.0, 0.0, 11.431]], "sites_fractional": [["O", 0.1132, 0.1267, 0.1406], ["Ta", 0.6013, 0.818, 0.5952], ["Ca", 0.7697, 0.034, 0.5116], ["Ca", 0.4667, 0.6762, 0.2219], ["O", 0.7379, 0.3348, 0.6644], ["O", 0.9043, 0.8224, 0.7936], ["O", 0.9601, 0.9259, 0.5698], ["Ta", 0.2848, 0.4452, 0.7925], ["O", 0.9415, 0.4052, 0.2876], ["Ta", 0.2038, 0.6124, 0.3103], ["O", 0.1165, 0.1418, 0.9022], ["O", 0.5002, 0.8817, 0.1371], ["Ta", 0.4367, 0.5559, 0.5238], ["O", 0.7603, 0.5911, 0.4063], ["O", 0.3841, 0.6189, 0.8607], ["O", 0.2804, 0.7134, 0.2162], ["O", 0.1807, 0.4924, 0.916], ["Ta", 0.5895, 0.2772, 0.6407], ["O", 0.7487, 0.9423, 0.1313], ["O", 0.0058, 0.6997, 0.5926], ["O", 0.1138, 0.4738, 0.7196], ["Ta", 0.6502, 0.8229, 0.0496], ["O", 0.8855, 0.863, 0.3617], ["Ta", 0.0389, 0.5339, 0.5846], ["O", 0.065, 0.2016, 0.6478], ["Ta", 0.6729, 0.4595, 0.3258], ["Ta", 0.3204, 0.955, 0.5565], ["O", 0.2877, 0.0538, 0.4302], ["O", 0.3677, 0.8451, 0.7119], ["O", 0.4406, 0.0872, 0.977], ["O", 0.7499, 0.4907, 0.1886], ["O", 0.6636, 0.5643, 0.8628], ["O", 0.3091, 0.0754, 0.669], ["O", 0.9271, 0.534, 0.0056], ["Ta", 0.777, 0.7361, 0.3333], ["Ta", 0.7714, 0.1029, 0.1317], ["O", 0.6914, 0.8236, 0.4622], ["O", 0.0383, 0.344, 0.0134], ["O", 0.4439, 0.5076, 0.1023], ["Ta", 0.5205, 0.2478, 0.9585], ["O", 0.0883, 0.7251, 0.3652], ["O", 0.0929, 0.5512, 0.1952], ["O", 0.4655, 0.8899, 0.5149], ["Ta", 0.397, 0.3675, 0.2039], ["Ta", 0.0177, 0.1842, 0.0285], ["Ta", 0.9, 0.2521, 0.337], ["Ta", 0.0171, 0.4579, 0.8821], ["O", 0.9186, 0.57, 0.7868], ["O", 0.514, 0.6663, 0.609], ["Ta", 0.8947, 0.2605, 0.6551], ["O", 0.1113, 0.9751, 0.7508], ["O", 0.6075, 0.1571, 0.544], ["O", 0.2978, 0.0182, 0.1861], ["O", 0.4339, 0.4077, 0.8648], ["O", 0.3021, 0.8607, 0.9615], ["Ta", 0.3045, 0.7615, 0.8295], ["Ta", 0.9328, 0.5269, 0.1719], ["O", 0.714, 0.7256, 0.6958], ["O", 0.2573, 0.2862, 0.7725], ["O", 0.5357, 0.5529, 0.3819], ["O", 0.9281, 0.4194, 0.5693], ["O", 0.6598, 0.7459, 0.2249], ["O", 0.3051, 0.2424, 0.2726], ["Ta", 0.0309, 0.8392, 0.6956], ["O", 0.1534, 0.7375, 0.7799], ["Ta", 0.1976, 0.1186, 0.2948], ["O", 0.8926, 0.6745, 0.2253], ["O", 0.6558, 0.9475, 0.6684], ["O", 0.8973, 0.223, 0.1588], ["O", 0.3916, 0.2874, 0.0561], ["O", 0.5041, 0.3958, 0.5627], ["O", 0.3261, 0.5136, 0.6494], ["O", 0.5454, 0.3549, 0.2657], ["O", 0.8778, 0.0882, 0.9932], ["O", 0.129, 0.5156, 0.4572], ["O", 0.3266, 0.6415, 0.4407], ["Ta", 0.1706, 0.1364, 0.7457], ["Ta", 0.5224, 0.5318, 0.9554], ["Ca", 0.775, 0.9827, 0.8282], ["O", 0.7834, 0.1181, 0.2997], ["O", 0.8344, 0.1219, 0.7074], ["O", 0.6055, 0.3859, 0.9935], ["O", 0.1005, 0.9749, 0.3287], ["O", 0.7519, 0.3368, 0.3892], ["O", 0.6422, 0.1696, 0.0577], ["O", 0.1806, 0.8674, 0.5445], ["Ta", 0.0398, 0.8654, 0.4252], ["Ta", 0.789, 0.6653, 0.8248], ["O", 0.6153, 0.9155, 0.9277], ["Ta", 0.3838, 0.9654, 0.0642], ["O", 0.3082, 0.4764, 0.2851], ["O", 0.9467, 0.3297, 0.8066], ["O", 0.5472, 0.2192, 0.7954], ["O", 0.0635, 0.2057, 0.3468], ["O", 0.5504, 0.6856, 0.0236], ["O", 0.7776, 0.7462, 0.9701], ["O", 0.8884, 0.1958, 0.496]]}, "structure_after_r2scan": {"lattice_angstrom": [[11.305, 0.069, -0.165], [0.069, 11.193, 0.365], [-0.165, 0.365, 11.049]], "sites_fractional": [["O", 0.0837, 0.1593, 0.1502], ["Ta", 0.6069, 0.8048, 0.5761], ["Ca", 0.7766, 0.0444, 0.5264], ["Ca", 0.4578, 0.6769, 0.237], ["O", 0.7304, 0.3363, 0.6887], ["O", 0.9235, 0.8063, 0.8097], ["O", 0.9639, 0.9277, 0.5862], ["Ta", 0.3032, 0.4509, 0.7923], ["O", 0.9475, 0.4128, 0.2764], ["Ta", 0.1964, 0.6228, 0.297], ["O", 0.1093, 0.1583, 0.9189], ["O", 0.4879, 0.8813, 0.1638], ["Ta", 0.4441, 0.5456, 0.519], ["O", 0.7572, 0.584, 0.3542], ["O", 0.384, 0.5812, 0.8845], ["O", 0.2813, 0.7575, 0.1911], ["O", 0.1874, 0.4684, 0.9223], ["Ta", 0.5773, 0.2745, 0.6726], ["O", 0.7489, 0.9036, 0.1745], ["O", 0.0286, 0.7099, 0.5788], ["O", 0.1239, 0.4614, 0.7165], ["Ta", 0.6177, 0.8403, 0.0437], ["O", 0.8825, 0.8359, 0.378], ["Ta", 0.0446, 0.5394, 0.5804], ["O", 0.067, 0.2163, 0.6606], ["Ta", 0.6558, 0.4639, 0.2714], ["Ta", 0.3272, 0.9602, 0.576], ["O", 0.2819, 0.0729, 0.4462], ["O", 0.3845, 0.8371, 0.7234], ["O", 0.4006, 0.0565, 0.0115], ["O", 0.7627, 0.4883, 0.1395], ["O", 0.6874, 0.5561, 0.882], ["O", 0.3137, 0.0726, 0.6929], ["O", 0.9303, 0.5837, 0.9653], ["Ta", 0.7737, 0.7409, 0.2894], ["Ta", 0.7665, 0.0761, 0.1517], ["O", 0.6659, 0.8017, 0.4241], ["O", 0.9994, 0.3835, 0.0407], ["O", 0.5289, 0.4973, 0.1097], ["Ta", 0.5269, 0.1581, 0.9885], ["O", 0.1113, 0.7542, 0.3466], ["O", 0.095, 0.5707, 0.1748], ["O", 0.4673, 0.8966, 0.5148], ["Ta", 0.3929, 0.3682, 0.1825], ["Ta", 0.9879, 0.2094, 0.0244], ["Ta", 0.895, 0.2586, 0.3307], ["Ta", 0.0242, 0.468, 0.8754], ["O", 0.9335, 0.5697, 0.7503], ["O", 0.5236, 0.6532, 0.6088], ["Ta", 0.8896, 0.2701, 0.6645], ["O", 0.1129, 0.9798, 0.7746], ["O", 0.6068, 0.1602, 0.5748], ["O", 0.2568, 0.0131, 0.2084], ["O", 0.4797, 0.4103, 0.7979], ["O", 0.2687, 0.8621, 0.9599], ["Ta", 0.3368, 0.7518, 0.8579], ["Ta", 0.9311, 0.5284, 0.142], ["O", 0.7341, 0.7033, 0.6801], ["O", 0.2794, 0.2841, 0.7876], ["O", 0.5443, 0.544, 0.377], ["O", 0.9267, 0.4326, 0.5641], ["O", 0.6436, 0.7112, 0.1714], ["O", 0.2881, 0.2567, 0.2516], ["Ta", 0.0584, 0.8394, 0.7167], ["O", 0.1778, 0.7258, 0.7917], ["Ta", 0.1817, 0.1308, 0.3092], ["O", 0.8935, 0.6859, 0.1886], ["O", 0.6764, 0.9234, 0.6588], ["O", 0.8607, 0.232, 0.1535], ["O", 0.4253, 0.3015, 0.0259], ["O", 0.4854, 0.3804, 0.5583], ["O", 0.3153, 0.5272, 0.6369], ["O", 0.5214, 0.3405, 0.2829], ["O", 0.871, 0.0804, 0.007], ["O", 0.1281, 0.5288, 0.4369], ["O", 0.3397, 0.6377, 0.4115], ["Ta", 0.1773, 0.1479, 0.7662], ["Ta", 0.5659, 0.4591, 0.9428], ["Ca", 0.7831, 0.9743, 0.8391], ["O", 0.8146, 0.0904, 0.3177], ["O", 0.8457, 0.122, 0.7191], ["O", 0.6437, 0.3177, 0.965], ["O", 0.0737, 0.9972, 0.3522], ["O", 0.7401, 0.3378, 0.3439], ["O", 0.6189, 0.1509, 0.1474], ["O", 0.1872, 0.8728, 0.5653], ["Ta", 0.0326, 0.8627, 0.442], ["Ta", 0.8088, 0.6674, 0.8243], ["O", 0.635, 0.0094, 0.9863], ["Ta", 0.3307, 0.9122, 0.1114], ["O", 0.3208, 0.5115, 0.222], ["O", 0.9478, 0.3231, 0.8344], ["O", 0.541, 0.1731, 0.817], ["O", 0.0611, 0.2253, 0.3713], ["O", 0.489, 0.7761, 0.9591], ["O", 0.7335, 0.7848, 0.9348], ["O", 0.8697, 0.2199, 0.5028]]}, "run_times": ["r²SCAN and HSE06 on the channel's crystal in our DFT code (8 atoms): 227 s on 16 vCPUs (AMD EPYC).", "melt, quench and vibrations of the glass with PET-MAD, 6 runs (97 atoms): 1,862 to 2,019 s each on 4 vCPUs (AMD EPYC).", "r²SCAN relaxation of the glass in our DFT code, 6 runs (97 atoms): 222 to 972 s each on 16 vCPUs (Intel Xeon).", "levels of the glass in our DFT code, once with HSE06 and twice with dielectric-dependent PBE0, 6 runs (97 atoms): 283 to 725 s each on 16 vCPUs (Intel Xeon).", "melt and quench of the insulator on the channel with PET-MAD, 10 runs (224 atoms): 659 to 1,259 s each on 16 vCPUs (AMD EPYC, Intel Xeon).", "r²SCAN relaxation of the stack in our DFT code, 10 runs (224 atoms): 256 to 827 s each on 16 vCPUs (AMD EPYC, Intel Xeon)."]}